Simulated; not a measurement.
{"material": "SrHfO₃/LaLu₀.₇₅Y₀.₂₅O₃ on BaSn₀.₇₅Ge₀.₂₅O₃(001)", "family": "junctions of perovskite oxides", "design": {"substrate": "BaSn0.75Ge0.25O3", "face": "001", "first": "SrHfO3", "second": "LaLu0.75Y0.25O3"}, "junction": "SrHfO₃/LaLu₀.₇₅Y₀.₂₅O₃ on BaSn₀.₇₅Ge₀.₂₅O₃(001)", "structure": "perovskite", "substrate": "BaSn₀.₇₅Ge₀.₂₅O₃", "face": "(001)", "method": {"program": "dft", "version": "0.2.0 for most permittivities and relaxations of superlattices", "settings": "PAW at 520 eV. Each layer is relaxed in r²SCAN as a strained bulk crystal. Its band edges are those of a dielectric-dependent hybrid, which is PBE0 with its share of exact exchange set once to the inverse of the layer's electronic permittivity in r²SCAN. r²SCAN adds the shifts from a finer k-mesh and from spin–orbit coupling. The potentials at the atoms of an r²SCAN superlattice line up the two layers, whose middles are held while the interfaces relax, and the barriers are the mean of its two interfaces'."}, "check_against_measurements": {"summary": "The barrier for holes was compared with five measured junctions (Schafranek et al., 2011; Treske et al., 2015; Baniecki et al., 2017; Kim et al., 2019; Hoffmann et al., 2026), which are too few for a verdict. Two of the five are photoemission values that their authors think 0.3 and 0.4 eV too small, and two more junctions were left out since laboratories disagree. Its mean error was 0.58 eV in a value, more than the measured values' mean size of 0.34 eV, and 0.43 eV in a change between two junctions, which beats predicting no change (0.73 eV) only through one of the five. Two barriers calculated as 1.1 eV were measured as 0.16 and 0.30 eV, and one calculated as −0.54 eV as 0.15 eV. HSE06, which hadn't been chosen beforehand, did better on the same five, with 0.37 eV in a value and 0.16 eV in a change. The barrier for electrons did worse than predicting no change, with a mean error of 1.2 eV on six junctions, whose values were derived from valence offsets and gaps, or from tunnelling fits that their authors call underestimates (Kim et al., 2017 and 2019; Cho et al., 2021). Alloys and the gaps are unchecked.", "properties": {"barrier for holes": {"bar": "missed, with too few cases, an error in a change of 0.43 eV, against a bar of 0.35 and 0.73 for predicting no change, and an error in a value of 0.58 eV, against a bar of 0.17", "least_change_taken_as_resolved": "0.75 eV"}}, "failed": {"barrier for electrons": "an error in a change of 0.83 eV, against a bar of 0.13 and 0.27 for predicting no change"}}, "warnings": "An alloy is one small ordered cell, the interfaces are undoped, and the atoms don't vibrate. Whether a layer could be grown, or would relax its strain, separate or take another structure, is untested. Each bulk layer keeps a centre of inversion, so a ferroelectric is calculated unpolarised. The superlattice's free planes can polarise. In five junctions with a titanate, barring their moves in the plane changed the r²SCAN line-up by up to 0.05 eV. Relaxed in the DFT code's r²SCAN, eleven alloys' lattice constants lay from 0.1% below to 0.8% above the interpolated ones, so an alloy's strains can be out by that much. Two B cations in equal amounts are in rock-salt order, whose gap may be far from a random alloy's. The layers share an AO plane at one interface and a BO₂ plane at the other, and the barriers are the mean of the two. Those planes leave no charge even where the cations' valences differ, so any electron gas is left out.", "definitions": "The barrier for electrons is the second layer's conduction edge less the first's, and that for holes is the first's valence edge less the second's. Of the four methods, the last is the result, and the only one that the check against measurements speaks of. The substrate only sets the lattice in the plane. Strain is positive under tension, against a lattice that in an alloy is interpolated linearly between calculated ones.", "barriers_from_the_first_layer_into_the_second_eV": {"r²SCAN": {"electrons": 0.739, "holes": -0.874}, "HSE06": {"electrons": 1.004, "holes": -0.573}, "dielectric-dependent hybrid": {"electrons": 0.927, "holes": -0.671}, "that hybrid with spin–orbit coupling": {"electrons": 0.988, "holes": -0.836}}, "calculated_alignment": "staggered (type II)", "layers": [{"material": "SrHfO₃", "is_an_ordered_model_of_an_alloy": false, "strains_along_the_cell_vectors_in_the_plane_percent": [-0.22, -0.22], "principal_strains_in_the_plane_percent": [-0.22, -0.22], "strain_along_the_growth_percent": 0.05, "mean_bonds_A": {"Hf–O": 2.08}, "mean_B_O_B_angles_degrees": {"in the plane": 157.6, "across the plane": 157.6}, "electronic_permittivity_r2scan": 4.08, "share_of_exact_exchange": 0.245, "orbitals_of_the_edges_r2scan": {"valence": {"O 2p": 0.979, "Hf 5p": 0.009, "Hf 4f": 0.009}, "conduction": {"O 2p": 0.023, "Hf 5d": 0.976}}, "gap_eV": {"r²SCAN": 4.751, "HSE06": 5.832, "dielectric-dependent hybrid": 6.532, "that hybrid with spin–orbit coupling": 6.43}, "structure_before_relaxing_A": {"symbols": ["O", "O", "O", "O", "O", "O", "O", "O", "O", "O", "O", "O", "Hf", "Hf", "Hf", "Hf", "Sr", "Sr", "Sr", "Sr"], "cell": [[5.767, 0.0, 0.0], [0.0, 5.767, 0.0], [0.0, 0.0, 8.185051]], "positions": [[1.297575, 1.585925, -0.20463], [4.181075, 1.297575, 0.20463], [1.585925, 4.469425, -0.20463], [4.469425, 4.181075, 0.20463], [0.288345, 0.0, 2.046263], [2.595155, 2.8835, 2.046263], [1.297575, 1.585925, 4.297155], [4.181075, 1.297575, 3.887895], [1.585925, 4.469425, 4.297155], [4.469425, 4.181075, 3.887895], [-0.288345, 0.0, 6.138788], [3.171845, 2.8835, 6.138788], [0.0, 0.0, 0.0], [2.8835, 2.8835, 0.0], [0.0, 0.0, 4.092525], [2.8835, 2.8835, 4.092525], [2.8835, 0.0, 2.046263], [0.0, 2.8835, 2.046263], [2.8835, 0.0, 6.138788], [0.0, 2.8835, 6.138788]]}, "structure_after_relaxing_A": {"symbols": ["O", "O", "O", "O", "O", "O", "O", "O", "O", "O", "O", "O", "Hf", "Hf", "Hf", "Hf", "Sr", "Sr", "Sr", "Sr"], "cell": [[5.767, 0.0, 0.0], [0.0, 5.767, 0.0], [0.0, 0.0, 8.178316]], "positions": [[1.247831, 1.636348, 7.883376], [4.131331, 1.247152, 0.29494], [1.635669, 4.519848, 7.883376], [4.519169, 4.130652, 0.29494], [0.395443, 0.084864, 2.044579], [2.488057, 2.968364, 2.044579], [1.247831, 1.636348, 4.384098], [4.131331, 1.247152, 3.794218], [1.635669, 4.519848, 4.384098], [4.519169, 4.130652, 3.794218], [5.371557, -0.084864, 6.133737], [3.278943, 2.798636, 6.133737], [0.0, 0.0, -0.0], [2.8835, 2.8835, -0.0], [0.0, 0.0, 4.089158], [2.8835, 2.8835, 4.089158], [2.913256, -0.148238, 2.044579], [-0.029756, 2.735262, 2.044579], [2.853744, 0.148238, 6.133737], [0.029756, 3.031738, 6.133737]]}}, {"material": "LaLu₀.₇₅Y₀.₂₅O₃", "is_an_ordered_model_of_an_alloy": true, "strains_along_the_cell_vectors_in_the_plane_percent": [-2.85, -2.85], "principal_strains_in_the_plane_percent": [-2.85, -2.85], "strain_along_the_growth_percent": 3.07, "mean_bonds_A": {"Lu–O": 2.195, "Y–O": 2.232}, "warning": "The spin–orbit shift of a valence edge with Lu 4f in it is r²SCAN's, and is too large. In LaLuO₃ the DFT code gives 0.21 eV in r²SCAN, and 0.04 eV in the hybrid itself.", "mean_B_O_B_angles_degrees": {"in the plane": 140.5, "across the plane": 143.1}, "electronic_permittivity_r2scan": 4.35, "share_of_exact_exchange": 0.23, "orbitals_of_the_edges_r2scan": {"valence": {"O 2p": 0.651, "Lu 5p": 0.009, "Lu 4f": 0.312, "La 5d": 0.016, "La 4f": 0.008}, "conduction": {"O 2p": 0.024, "Lu 5d": 0.199, "Y 4d": 0.131, "La 5d": 0.13, "La 4f": 0.513}}, "gap_eV": {"r²SCAN": 4.616, "HSE06": 6.263, "dielectric-dependent hybrid": 6.788, "that hybrid with spin–orbit coupling": 6.582}, "structure_before_relaxing_A": {"symbols": ["O", "O", "O", "O", "O", "O", "O", "O", "O", "O", "O", "O", "Lu", "Lu", "Lu", "Y", "La", "La", "La", "La"], "cell": [[5.767, 0.0, 0.0], [0.0, 5.767, 0.0], [0.0, 0.0, 8.541754]], "positions": [[1.297575, 1.585925, -0.213538], [4.181075, 1.297575, 0.213538], [1.585925, 4.469425, -0.213538], [4.469425, 4.181075, 0.213538], [0.288358, 0.0, 2.135439], [2.595142, 2.8835, 2.135439], [1.297575, 1.585925, 4.484415], [4.181075, 1.297575, 4.057339], [1.585925, 4.469425, 4.484415], [4.469425, 4.181075, 4.057339], [-0.288358, 0.0, 6.406316], [3.171858, 2.8835, 6.406316], [0.0, 0.0, 0.0], [2.8835, 2.8835, 0.0], [0.0, 0.0, 4.270877], [2.8835, 2.8835, 4.270877], [2.8835, 0.0, 2.135439], [0.0, 2.8835, 2.135439], [2.8835, 0.0, 6.406316], [0.0, 2.8835, 6.406316]]}, "structure_after_relaxing_A": {"symbols": ["O", "O", "O", "O", "O", "O", "O", "O", "O", "O", "O", "O", "Lu", "Lu", "Lu", "Y", "La", "La", "La", "La"], "cell": [[5.767, 0.0, 0.0], [0.0, 5.767, 0.0], [-0.022574, -0.012393, 8.653039]], "positions": [[1.115867, 1.732708, 8.090786], [4.021206, 1.13538, 0.563348], [1.72322, 4.619227, 8.089691], [4.628559, 4.021898, 0.562253], [0.670144, 0.248399, 2.160857], [2.203209, 3.135668, 2.133768], [1.098824, 1.736619, 4.935599], [4.023721, 1.115679, 3.710505], [1.720705, 4.638928, 4.942533], [4.645602, 4.017988, 3.71744], [5.074282, -0.260792, 6.492181], [3.541217, 2.618939, 6.519271], [-0.0, -0.0, -0.0], [2.8835, 2.8835, -0.0], [-0.011287, -0.006197, 4.326519], [2.872213, 2.877303, 4.326519], [2.978202, -0.260283, 2.134658], [-0.099878, 2.618793, 2.140657], [2.766224, 0.24789, 6.518381], [0.077304, 3.135813, 6.512382]]}}], "superlattice": {"thicknesses_A": {"LaLu₀.₇₅Y₀.₂₅O₃": 23.8, "SrHfO₃": 26.6}, "atoms_held": [1, 3, 6, 8, 11, 14, 17, 20, 23, 26, 29, 31, 34, 36, 39, 42, 45, 48, 51, 53, 56, 59, 63, 66, 70, 73, 76, 79, 82, 85, 89, 92, 95, 98, 102, 105, 108, 111, 115, 118], "structure_before_relaxing_A": {"symbols": ["O", "O", "O", "O", "O", "O", "O", "O", "O", "O", "O", "O", "O", "O", "O", "O", "O", "O", "O", "O", "O", "O", "O", "O", "O", "O", "O", "O", "O", "O", "O", "O", "O", "Lu", "Lu", "Lu", "Lu", "Lu", "Lu", "Lu", "Lu", "Y", "Y", "Y", "La", "La", "La", "La", "La", "La", "La", "La", "La", "La", "La", "O", "O", "O", "O", "O", "O", "O", "O", "O", "O", "O", "O", "O", "O", "O", "O", "O", "O", "O", "O", "O", "O", "O", "O", "O", "O", "O", "O", "O", "O", "O", "O", "O", "O", "O", "O", "O", "O", "O", "Hf", "Hf", "Hf", "Hf", "Hf", "Hf", "Hf", "Hf", "Hf", "Hf", "Hf", "Hf", "Hf", "Sr", "Sr", "Sr", "Sr", "Sr", "Sr", "Sr", "Sr", "Sr", "Sr", "Sr", "Sr", "Sr"], "cell": [[5.767, 0.0, 0.0], [0.0, 5.767, 0.0], [-0.062078, -0.034081, 50.375384]], "positions": [[1.076362, 1.71102, 49.813131], [1.115867, 1.732708, 8.090786], [1.093293, 1.720315, 16.743825], [3.998632, 1.122987, 9.216387], [3.976058, 1.110594, 17.869426], [1.683716, 4.597539, 49.812036], [1.72322, 4.619227, 8.089691], [1.700646, 4.606834, 16.74273], [4.605985, 4.009505, 9.215292], [4.583411, 3.997112, 17.868331], [0.670144, 0.248399, 2.160857], [0.64757, 0.236006, 10.813896], [0.624996, 0.223613, 19.466935], [2.203209, 3.135668, 2.133768], [2.180635, 3.123275, 10.786807], [2.158061, 3.110882, 19.439846], [1.098824, 1.736619, 4.935599], [1.07625, 1.724226, 13.588638], [1.053676, 1.711833, 22.241677], [4.023721, 1.115679, 3.710505], [4.001147, 1.103286, 12.363544], [3.978573, 1.090893, 21.016583], [1.720705, 4.638928, 4.942533], [1.698131, 4.626535, 13.595572], [1.675557, 4.614142, 22.248611], [4.645602, 4.017988, 3.71744], [4.623028, 4.005595, 12.370479], [4.600454, 3.993202, 21.023518], [5.074282, 5.506208, 6.492181], [5.051708, 5.493815, 15.14522], [3.541217, 2.618939, 6.519271], [3.518643, 2.606546, 15.17231], [3.496069, 2.594153, 23.825349], [0.0, 0.0, 0.0], [5.744426, 5.754607, 8.653039], [5.721852, 5.742214, 17.306078], [2.860926, 2.871107, 8.653039], [2.838352, 2.858714, 17.306078], [5.755713, 5.760803, 4.326519], [5.733139, 5.74841, 12.979558], [5.710565, 5.736017, 21.632597], [2.872213, 2.877303, 4.326519], [2.849639, 2.86491, 12.979558], [2.827065, 2.852517, 21.632597], [2.978202, 5.506717, 2.134658], [2.955628, 5.494324, 10.787697], [2.933054, 5.481931, 19.440736], [5.667122, 2.618793, 2.140657], [5.644548, 2.6064, 10.793696], [5.621974, 2.594007, 19.446735], [2.766224, 0.24789, 6.518381], [2.74365, 0.235497, 15.17142], [0.077304, 3.135813, 6.512382], [0.05473, 3.12342, 15.165421], [0.032156, 3.111027, 23.81846], [1.185753, 1.602267, 25.545496], [1.185753, 1.602267, 33.723812], [1.185753, 1.602267, 41.902128], [4.069252, 1.213071, 26.135376], [4.069252, 1.213071, 34.313692], [4.069252, 1.213071, 42.492008], [4.131331, 1.247152, 0.29494], [1.57359, 4.485767, 25.545496], [1.57359, 4.485767, 33.723812], [1.573591, 4.485767, 41.902128], [4.45709, 4.096571, 26.135376], [4.45709, 4.096571, 34.313692], [4.45709, 4.096571, 42.492008], [4.519169, 4.130652, 0.29494], [0.333365, 0.050783, 27.885015], [0.333365, 0.050783, 36.063331], [0.333365, 0.050783, 44.241647], [2.425979, 2.934283, 27.885015], [2.425979, 2.934283, 36.063331], [2.425979, 2.934283, 44.241647], [1.185753, 1.602267, 30.224534], [1.185753, 1.602267, 38.40285], [1.185753, 1.602267, 46.581166], [4.069252, 1.213071, 29.634654], [4.069252, 1.213071, 37.81297], [4.069252, 1.213071, 45.991286], [1.57359, 4.485767, 30.224534], [1.57359, 4.485767, 38.40285], [1.57359, 4.485767, 46.581166], [4.45709, 4.096571, 29.634654], [4.45709, 4.096571, 37.81297], [4.45709, 4.096571, 45.991286], [5.309479, 5.648055, 23.795857], [5.309479, 5.648055, 31.974173], [5.309478, 5.648055, 40.152489], [5.309479, 5.648055, 48.330805], [3.216864, 2.764555, 31.974173], [3.216864, 2.764555, 40.152489], [3.216864, 2.764555, 48.330805], [5.704922, 5.732919, 25.840436], [5.704922, 5.732919, 34.018752], [5.704922, 5.732919, 42.197068], [2.821422, 2.849419, 25.840436], [2.821422, 2.849419, 34.018752], [2.821422, 2.849419, 42.197068], [2.8835, 2.8835, 0.0], [5.704922, 5.732919, 29.929594], [5.704922, 5.732919, 38.10791], [5.704922, 5.732919, 46.286226], [2.821422, 2.849419, 29.929594], [2.821422, 2.849419, 38.10791], [2.821422, 2.849419, 46.286226], [2.851178, 5.584681, 27.885015], [2.851178, 5.584681, 36.063331], [2.851177, 5.584681, 44.241647], [5.675166, 2.701181, 27.885015], [5.675166, 2.701181, 36.063331], [5.675166, 2.701181, 44.241647], [2.791665, 0.114157, 23.795857], [2.791665, 0.114157, 31.974173], [2.791665, 0.114157, 40.152489], [2.791665, 0.114157, 48.330805], [-0.032322, 2.997657, 31.974173], [-0.032322, 2.997657, 40.152489], [-0.032322, 2.997657, 48.330805]]}, "structure_after_relaxing_A": {"symbols": ["O", "O", "O", "O", "O", "O", "O", "O", "O", "O", "O", "O", "O", "O", "O", "O", "O", "O", "O", "O", "O", "O", "O", "O", "O", "O", "O", "O", "O", "O", "O", "O", "O", "Lu", "Lu", "Lu", "Lu", "Lu", "Lu", "Lu", "Lu", "Y", "Y", "Y", "La", "La", "La", "La", "La", "La", "La", "La", "La", "La", "La", "O", "O", "O", "O", "O", "O", "O", "O", "O", "O", "O", "O", "O", "O", "O", "O", "O", "O", "O", "O", "O", "O", "O", "O", "O", "O", "O", "O", "O", "O", "O", "O", "O", "O", "O", "O", "O", "O", "O", "Hf", "Hf", "Hf", "Hf", "Hf", "Hf", "Hf", "Hf", "Hf", "Hf", "Hf", "Hf", "Hf", "Sr", "Sr", "Sr", "Sr", "Sr", "Sr", "Sr", "Sr", "Sr", "Sr", "Sr", "Sr", "Sr"], "cell": [[5.767, 0.0, 0.0], [0.0, 5.767, 0.0], [-0.062078, -0.034081, 50.375384]], "positions": [[1.076053, 1.807566, 50.123375], [1.115867, 1.732708, 8.090786], [1.099234, 1.712191, 16.731616], [3.998632, 1.122987, 9.216387], [3.976216, 1.112706, 17.874079], [1.793528, 4.629882, 50.129773], [1.72322, 4.619227, 8.089691], [1.694446, 4.602457, 16.736589], [4.605985, 4.009505, 9.215292], [4.577096, 4.001298, 17.888121], [0.643111, 0.234568, 2.205469], [0.64757, 0.236006, 10.813896], [0.617974, 0.223686, 19.462377], [2.26793, 3.09203, 2.103853], [2.180635, 3.123275, 10.786807], [2.148335, 3.106988, 19.429384], [1.10359, 1.742331, 4.933718], [1.07625, 1.724226, 13.588638], [0.967069, 1.765248, 22.164607], [4.028918, 1.13199, 3.688271], [4.001147, 1.103286, 12.363544], [3.953853, 1.080116, 21.020253], [1.719431, 4.642078, 4.931698], [1.698131, 4.626535, 13.595572], [1.596563, 4.548942, 22.226342], [4.642897, 4.027299, 3.69675], [4.623028, 4.005595, 12.370479], [4.575123, 3.988323, 21.079543], [5.066872, 5.505396, 6.497368], [5.051708, 5.493815, 15.14522], [3.544511, 2.619031, 6.516461], [3.518643, 2.606546, 15.17231], [3.404151, 2.717724, 23.846536], [0.038473, -0.002325, 0.040145], [5.744426, 5.754607, 8.653039], [5.719198, 5.743842, 17.306408], [2.860926, 2.871107, 8.653039], [2.835546, 2.858024, 17.306566], [5.740621, 5.766489, 4.333846], [5.733139, 5.74841, 12.979558], [5.72221, 5.736605, 21.609657], [2.887644, 2.8836, 4.329676], [2.849639, 2.86491, 12.979558], [2.785102, 2.840143, 21.615899], [2.953381, 5.53242, 2.106306], [2.955628, 5.494324, 10.787697], [2.928503, 5.479459, 19.440758], [5.67695, 2.624868, 2.116978], [5.644548, 2.6064, 10.793696], [5.607769, 2.597308, 19.47737], [2.758696, 0.24899, 6.517827], [2.74365, 0.235497, 15.17142], [0.083068, 3.136453, 6.512557], [0.05473, 3.12342, 15.165421], [0.01967, 3.117517, 23.739399], [1.157524, 1.644045, 25.468937], [1.185753, 1.602267, 33.723812], [1.186393, 1.601091, 41.898612], [4.056379, 1.220097, 26.211838], [4.069252, 1.213071, 34.313692], [4.068797, 1.211918, 42.49122], [4.030375, 1.249901, 0.530009], [1.539933, 4.470067, 25.499754], [1.57359, 4.485767, 33.723812], [1.573475, 4.482859, 41.900847], [4.453157, 4.109785, 26.195197], [4.45709, 4.096571, 34.313692], [4.45582, 4.095038, 42.49169], [4.537542, 4.045002, 0.540947], [0.356109, 0.06989, 27.880608], [0.333365, 0.050783, 36.063331], [0.337433, 0.051165, 44.23818], [2.412507, 2.938482, 27.884943], [2.425979, 2.934283, 36.063331], [2.424883, 2.928585, 44.247707], [1.190544, 1.605383, 30.23014], [1.185753, 1.602267, 38.40285], [1.194707, 1.599989, 46.589645], [4.077351, 1.223789, 29.638229], [4.069252, 1.213071, 37.81297], [4.077566, 1.224866, 45.987299], [1.574377, 4.489147, 30.223534], [1.57359, 4.485767, 38.40285], [1.577744, 4.482023, 46.583295], [4.452818, 4.108951, 29.632272], [4.45709, 4.096571, 37.81297], [4.451312, 4.097248, 45.975535], [5.188185, 5.561701, 23.83403], [5.312376, 5.649469, 31.971913], [5.309478, 5.648055, 40.152489], [5.276462, 5.605785, 48.301186], [3.218175, 2.768988, 31.973451], [3.216864, 2.764555, 40.152489], [3.234413, 2.743846, 48.368119], [5.667396, 5.764688, 25.828631], [5.704922, 5.732919, 34.018752], [5.706365, 5.731301, 42.201286], [2.850255, 2.866525, 25.838932], [2.821422, 2.849419, 34.018752], [2.820821, 2.84765, 42.19922], [2.83527, 2.896787, 0.031968], [5.710102, 5.738841, 29.926362], [5.704922, 5.732919, 38.10791], [5.702277, 5.734032, 46.297878], [2.82169, 2.852004, 29.930091], [2.821422, 2.849419, 38.10791], [2.825589, 2.852458, 46.28988], [2.850646, 5.582543, 27.919213], [2.851178, 5.584681, 36.063331], [2.852447, 5.583356, 44.243144], [5.678333, 2.710191, 27.907109], [5.675166, 2.701181, 36.063331], [5.674405, 2.696921, 44.239895], [2.742617, 0.175158, 23.788257], [2.794372, 0.115159, 31.979941], [2.791665, 0.114157, 40.152489], [2.804433, 0.135617, 48.297254], [-0.031822, 3.000658, 31.979376], [-0.032322, 2.997657, 40.152489], [-0.038325, 3.021349, 48.294869]]}}, "run_times": ["r²SCAN relaxation of a strained layer in the DFT code, 4 runs (20 atoms): 42 to 171 s each on 16 vCPUs (Intel Xeon).", "r²SCAN bands and permittivity of a strained layer in the DFT code, 2 runs (20 atoms): 221 to 485 s each on 16 vCPUs (Intel Xeon).", "r²SCAN, HSE06, dielectric-dependent hybrid and spin–orbit levels of a strained layer in the DFT code, 2 runs (20 atoms): 323 to 593 s each on 16 vCPUs (AMD EPYC, Intel Xeon).", "r²SCAN relaxation of the superlattice (120 atoms): 583 s on 16 vCPUs (Intel Xeon)."]}